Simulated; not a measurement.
{"formula": "K3Ge(OH)S3·H2O", "space_group": "P-1", "property": "point defect", "of": {"defect": "Sb on Ge's site"}, "method": {"name": "DD-RSH-CAM supercell at one k-point, with the atoms held where r²SCAN left them after a search in PBEsol, and corrected for its size", "program": "VASP 6.6.1, with our DFT code for the band gap and the permittivities, and pydefect 0.10.1 for the correction", "known_error": "Seventeen donors' levels were 0.19 eV from measured ones on average, but the six deeper than 0.1 eV were 0.4 off and the worst 1.7."}, "notes": ["Charges from +1 to −1 were calculated, in a supercell of 72 atoms whose images lie 11.6 Å apart. There, at one mean-value k-point, away from Γ, VASP relaxed twelve defect structures with PBEsol, and then, with r²SCAN, the best at each charge that the defect held. A relaxation stops, often at its first step in the second functional, once it is predicted to gain under 4 meV more in the first or 8 meV in the second, and that gain is counted. One that runs out of steps may have up to 50 meV left. The size correction (after Kumagai and Oba) uses a static permittivity of 6.3 to 11.6 by axis.", "Only the nearest neighbours are listed, so longer bonds may be left out.", "In our tests on nine oxides of Zn, Cd or main-group metals, DD-RSH-CAM's gap was always wider than the measured one, by 0.7 eV on average. So this gap may be too wide, and levels may lie nearer one edge or both than is given.", "The remaining notes are on the crystal's structure and ground state.", "The gap in r²SCAN is typically 20 to 30% too narrow, by our tests."], "caution": "Some of these results are doubtful; see the notes after them.", "values": {"host_band_gap_eV": 5.85, "stable_charges": [1, -1], "transition_levels": [{"charges": "+1/-1", "above_valence_band_eV": 3.66, "below_conduction_band_eV": 2.19}]}, "structure": {"cell": {"a": 6.683, "b": 7.471, "c": 10.013, "alpha": 87.54, "beta": 82.14, "gamma": 69.63}, "sites": [["K", "2i", 0.1111, 0.3785, 0.2272], ["K", "2i", 0.2524, 0.7367, 0.4432], ["K", "2i", 0.2597, 0.8573, 0.0594], ["Ge", "2i", 0.3062, 0.1111, 0.7253], ["O", "2i", 0.3997, 0.0032, 0.2915], ["O", "2i", 0.4577, 0.5071, 0.2101], ["H", "2i", 0.3556, 0.0796, 0.3751], ["H", "2i", 0.4365, 0.4328, 0.8279], ["H", "2i", 0.4462, 0.6199, 0.7652], ["S", "2i", 0.1645, 0.8863, 0.7432], ["S", "2i", 0.2293, 0.2967, 0.5506], ["S", "2i", 0.2292, 0.271, 0.9148]], "relaxed_in": "r²SCAN", "starting_structure": "a calculated one from the Materials Project"}, "ground_state": {"method": "r²SCAN", "program": "our DFT code", "energy_above_hull_meV_per_atom": 0, "magnetic_order": "none"}, "notes_on_the_results": {"notes": ["VASP then ran DD-RSH-CAM on three of the defect's structures and on the perfect cell, with the atoms held. Those are the states that were stable in r²SCAN or might become so, and the hybrid hasn't tested any other charge. The valence-band top is the perfect cell's highest level, moved by r²SCAN's step from its k-point to the true top, and the gap of 5.9 eV is DD-RSH-CAM's by our DFT code. DD-RSH-CAM's share of exact exchange falls from 100% at short range to 33% at long range, which is the inverse of the crystal's electronic permittivity, and is half way between at 0.4 Å.", "As the Fermi level rises through the gap, the defect's charge goes from +1 to −1. (+1/−1) lies 3.66 eV above the valence-band top and 2.19 eV below the conduction-band bottom. It takes more than one electron at once (negative U), and there the charge 0 lies 0.22 eV higher.", "Counting from the valence-band top, the study from r²SCAN's energies, in HSE06's gap of 4.3 eV, has (+1/0) at 2.32 eV; (0/−1) at 2.36 eV. That puts (+1/0) 1.96 eV and (0/−1) 1.92 eV below HSE06's conduction-band bottom.", "At a charge of +1, it has 1 O at 1.97 Å and 3 S at 2.30 Å, where Ge had 1 O at 1.84 Å and 3 S at 2.19 Å. At a charge of −1, it has 1 O at 2.31 Å, 3 S at 2.45 to 2.59 Å and 1 H at 2.64 Å, where Ge had 1 O at 1.84 Å, 3 S at 2.19 Å and 1 H at 2.33 Å, and lies 0.6 Å off the site, and one H atom has moved 1.4 Å away from the defect's site.", "At a charge of −1, DD-RSH-CAM leaves a force of 0.9 eV/Å, net of any in the perfect cell, on an atom, so that state might gain up to some tenths of an eV by relaxing."]}, "run_times": {"this_property": ["Our DFT code, r²SCAN DFPT permittivity and Born charges with their ground state (24 atoms, 24 k-points, further k-points of its own for the field's response): 20 s on 16 vCPUs (AMD EPYC).", "Our DFT code, RPA@r²SCAN dielectric matrix at one q-point with its ground state (24 atoms, 2 k-points, 1,937 empty bands, 150 eV screening cutoff): 88 s on 16 vCPUs (Intel Xeon).", "Our DFT code, DD-RSH-CAM single point (24 atoms, 12 k-points): 2.0 min on 16 vCPUs (Intel Xeon).", "Our DFT code, r²SCAN single point (24 atoms, 24 k-points): 13 s on 4 vCPUs (Intel Xeon).", "Our DFT code, HSE06 single point (24 atoms, 12 k-points): 52 s on 16 vCPUs (AMD EPYC).", "Our DFT code, r²SCAN single point with band energies (24 atoms, 48 k-points, bands at 4 k-points): 10 s on 16 vCPUs (Intel Xeon).", "Our DFT code, r²SCAN DFPT Γ-point phonons, permittivity and Born charges with their ground state (24 atoms, 24 k-points, further k-points of its own for the field's response): 80 s on 16 vCPUs (Intel Xeon).", "pydefect, finite-size charge corrections, 13 runs: 2 to 3 s each on 4 vCPUs, summing to 36 s.", "Its runs, timed or not, include those on the perfect crystal, and the semilocal search for the defect's structures."]}}